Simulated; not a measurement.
{"formula": "GaP", "space_group": "F-43m", "property": "sound speeds, the Debye temperature, and rough estimates of the thermal conductivity", "method": {"name": "Christoffel's equation for sound, starting from the crystal as relaxed in optB88-vdW", "program": "VASP 6.6.1", "run_in": "optB88-vdW", "by_quantity": ["Debye temperature, longitudinal speed of sound, transverse speed of sound: optB88-vdW, from the elastic constants"], "in_general": "The elastic constants, from strained cells in the ground state's own method, give the speeds and the Debye temperature. Cahill's model gives the conductivity of a glass, and Slack's formula a rough one for the crystal, with no scattering calculated and the anharmonicity guessed from Poisson's ratio. In our test on 51 measured crystals, with r²SCAN's elastic constants, Slack's was typically off by a factor of 2.6, either way. The ground state's own program gives the stresses. Our own scripts fit the elastic constants to them, and apply the published formulas."}, "values": {"longitudinal_sound_speed_of_a_polycrystal_in_km/s": 5.99, "shear_sound_speed_of_a_polycrystal_in_km/s": 3.56, "Debye_mean_of_the_sound_speeds_in_km/s": 3.91, "highest_sound_speed_in_any_direction_in_km/s": 6.35, "lowest_sound_speed_in_any_direction_in_km/s": 2.99, "acoustic_impedance_of_a_polycrystal_in_MRayl": 24.0, "Debye_temperature_from_the_elastic_constants_in_K": 423, "least_lattice_thermal_conductivity_at_300_K_by_Cahill's_model_in_W/(m_K)": 0.85, "lattice_thermal_conductivity_at_300_K_by_Slack's_formula_in_W/(m_K)": 36.6}, "structure": {"cell": {"a": 5.506}, "sites": [["Ga", "4a", 0, 0, 0], ["P", "4c", 0.25, 0.25, 0.25]], "relaxed_in": "optB88-vdW", "starting_structure": "a measured one from the Crystallography Open Database"}, "notes_on_the_results": {"notes": ["Sound, from the elastic constants by VASP's optB88-vdW: in a polycrystal 5.99 km/s lengthwise and 3.56 in shear, from a bulk modulus of 76.1 GPa, a shear modulus of 50.7 GPa and a density of 4.01 g/cm³. Its acoustic impedance is 24.0 MRayl.", "The three waves' speeds in km/s are 5.56, 4.00 and 4.00 along a. Over all directions they range from 2.99 to 6.35.", "Debye temperature: 423 K, from a mean speed of 3.91 km/s, which is over the single crystal's directions and weights the slowest waves most.", "Cahill's model gives 0.85 W/(m K) at 300 K for the conductivity that its lattice would have as a glass, which is roughly the least that it could have.", "Slack's formula gives 37 W/(m K) at 300 K, for 2 atoms in the primitive cell and a Grüneisen parameter of 1.40, which is only guessed from Poisson's ratio, 0.23. No scattering of phonons was calculated."]}, "run_times": {"this_calculation": ["The learned potential PET-OMat, finite-difference Hessian to precondition DFT's relaxation, 2 runs (2 atoms): 10 s each on 4 vCPUs (AMD EPYC).", "VASP, optB88-vdW relaxation in a fixed cell for the elastic constants, 2 runs (2 atoms, 432 k-points, 2 steps): 27 to 38 s each on 16 vCPUs.", "Together these used 19 vCPU-minutes."]}}